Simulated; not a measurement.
{"formula": "Mn2Se3", "space_group": "R-3m", "property": "magnetic ground state among collinear orders", "method": {"name": "r²SCAN+rVV10", "program": "dft", "known_error": "On metals of V to Ni other than oxides and halides in our tests, it told rightly whether a magnet has a net moment or is an antiferromagnet in 82 of 96, made strong magnets' net moments 14% too large on average, and gave moments to 13 of 22 that have no magnetic order. Its competing phases and elements may have used any of our builds. Put on one zero, their energies agreed within 0.13 meV per atom in nine of ten, but about one magnetic run in fifty ended in another state."}, "notes": ["The moments are spins alone, and a site's is that within a sphere whose radius is about 0.4 of its atom's shortest bond.", "A label such as Se1 counts that element's sites, in the structure's order.", "The polarisation is averaged over about 0.1 eV.", "Without a U, r²SCAN+rVV10 can turn an insulating sulfide or selenide with moments into a metal, as r²SCAN did GaV₄S₈ in our tests, though most such metals had no gap in HSE06 either.", "r²SCAN+rVV10 can give a metal moments that are too large, or that the real one lacks, and can choose the wrong order.", "r²SCAN's large moments on Mn made several metals' volumes over 5% too large in our tests."], "caution": "Some of these results are doubtful; see the notes after them.", "values": {"magnetic_order": "ferromagnetic", "kind_of_order_is_decided_in_this_method": true, "net_moment_μB_per_formula_unit": 8.0, "magnetisation_T": 0.9, "site_moments_μB": {"Mn": 3.92, "Se1": -0.08, "Se2": -0.14}, "spin_polarisation_at_fermi_level_percent": 100, "whole_band_gap_of_the_insulating_spin_eV": 1.2, "list_of_orders": [{"order": "parallel spins", "energy_meV_per_magnetic_atom": 0}, {"order": "spins opposed in none of the Mn–Mn pairs at 3.67 Å, none at 3.93 Å, none at 5.38 Å and all at 5.59 Å", "energy_meV_per_magnetic_atom": 22}, {"order": "spins opposed in 2/3 of the Mn–Mn pairs at 3.67 Å, 2/3 at 3.93 Å, none at 5.38 Å and all at 5.59 Å", "energy_meV_per_magnetic_atom": 82}, {"order": "spins opposed in 2/3 of the Mn–Mn pairs at 3.67 Å, 2/3 at 3.93 Å, none at 5.38 Å and none at 5.59 Å", "energy_meV_per_magnetic_atom": 93}, {"order": "spins opposed in none of the Mn–Mn pairs at 3.67 Å, all at 3.93 Å, all at 5.38 Å and none at 5.59 Å", "energy_meV_per_magnetic_atom": 207}]}, "structure": {"cell": {"a": 3.668, "c": 26.711}, "sites": [["Mn", "6c", 0, 0, 0.3953], ["Se", "3a", 0, 0, 0], ["Se", "6c", 0, 0, 0.2221]], "relaxed_in": "r²SCAN+rVV10", "starting_structure": "a calculated one from the Alexandria database"}, "ground_state": {"method": "r²SCAN+rVV10", "program": "dft", "energy_above_hull_meV_per_atom": 34}, "notes_on_the_results": {"notes": ["By their coarse meshes of k-points, the list's energies can be several meV off.", "Another structure of this formula, one from Alexandria in space group C2/m, lies 28 meV per atom below the crystal.", "The pairs that Se bridges at over 140° are Mn–Se–Mn at 5.38 Å (180°).", "This is the lowest state found from ten collinear starts. The list's distances and energies, per Mn, are from rougher runs with fewer k-points, on the structure relaxed from parallel spins. With the two compared states relaxed and with the full k-points, the best other state lies 19.9 meV per Mn higher. The list leaves out further states, from +126 up.", "The Mn ions lie on a symmetry axis and, by a rough count from the net moment, may have their d level partly filled, and no run started from a Jahn–Teller distortion that alternates from ion to ion. So r²SCAN+rVV10 could have missed a gap that needs such a distortion, or an order of the orbitals or charges.", "It is a half-metal, with its gap in the minority spin."]}}